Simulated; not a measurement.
{"formula": "Ba2NiSb2", "space_group": "Ibam", "property": "electric field gradients and quadrupole couplings", "method": {"name": "r²SCAN+rVV10", "program": "our DFT code", "known_error": "In our tests on 74 crystals, none a known magnet or with a U, 83 quadrupole couplings lay typically 10% from the measured ones, but small ones can be far off, and in four salts with nearly degenerate d orbitals Fe's Mössbauer splittings were mostly 1.6 to 3 times too large."}, "notes": ["The gradients are for atoms at rest. Vzz is the tensor's principal value of largest size. A coupling is the size of eQVzz/h, for the isotope's tabulated quadrupole moment Q (Stone, IAEA, INDC(NDS)-0833, 2021).", "Spin–orbit coupling is left out, which can move the gradients at and beside Sb. In our tests it moved some heavy elements' by next to nothing, and Bi's in Bi₂Se₃ by over half.", "The gradient at Ni is less sure than the known error says. In our repeats of gradients over 0.3 × 10²¹ V/m² that passed our other checks, our DFT code's and VASP's sizes differed by over a quarter at 17 of 48 sites of Ni and 12 of 44 of Ir, against 4% of all others.", "The gradients are those of the magnetic state, whose order, uneven filling of the orbitals or slight distortion can give a site a gradient or an asymmetry that the structure's symmetry forbids. Where it makes a site's atoms differ, the largest is given. An NQR line leaves out the hyperfine field of that order, which would split it."], "caution": "Some of these results are doubtful; see the notes after them.", "structure": {"cell": {"a": 7.113, "b": 14.068, "c": 6.698}, "sites": [["Ba", "8j", 0.1921, 0.3606, 0], ["Ni", "4a", 0, 0, 0.25], ["Sb", "8j", 0.1851, 0.1014, 0]], "relaxed_in": "r²SCAN+rVV10", "starting_structure": "a calculated one from the Open Quantum Materials Database"}, "values": {"sites": {"Ba": {"Vzz_1e21_V_per_m2": -6.01, "asymmetry": 0.43, "isotope": "137Ba", "quadrupole_coupling_size_MHz": 34.3, "highest_NQR_line_MHz": 17.7}, "Ni": {"Vzz_1e21_V_per_m2": 2.19, "asymmetry": 0.9, "isotope": "61Ni", "quadrupole_coupling_size_MHz": 8.57, "highest_NQR_line_MHz": 4.83}, "Sb": {"Vzz_1e21_V_per_m2": -7.58, "asymmetry": 0.09, "isotope": "121Sb", "quadrupole_coupling_size_MHz": 99.6, "highest_NQR_line_MHz": 29.8}}}, "ground_state": {"method": "r²SCAN+rVV10", "program": "our DFT code", "energy_above_hull_meV_per_atom": 121, "magnetic_order": "antiferromagnetic", "kind_of_order_is_decided_in_this_method": false}, "notes_on_the_results": {"notes": ["Among the atoms of Sb, Vzz lies along 2 different directions.", "By Löwdin's projections, Sb's p orbital along the axis of Vzz holds 1.35 electrons, and the two across it 1.24 each on average. These counts move charge from anions to cations, so they compare only between sites with like neighbours, and to about 0.03 electron. In our tests an imbalance of under 0.2 electron followed the gradient poorly.", "At Ba and Ni, a coarser mesh of k-points may change the gradient by up to a quarter, or by 0.04 × 10²¹ V/m² where it is small.", "Where the asymmetry is near 1, Vzz's sign and axis say little.", "The remaining notes are on the crystal's structure and ground state.", "The magnetic order is undecided, since the lowest states are too close to rank with confidence. DFT often gives a metal weak moments that the real one lacks, so this one's may not be real."]}, "run_times": {"this_property": ["Our DFT code, r²SCAN+rVV10 single point with electric field gradients, 2 runs (20 atoms, spin-polarised): 9.1 min (144 k-points) and 15 min (288 k-points) on 16 vCPUs (Intel Xeon).", "Our DFT code, r²SCAN+rVV10 single point (20 atoms, 128 k-points, spin-polarised): 2.0 min on 16 vCPUs (AMD EPYC).", "Together these used 7.1 vCPU-hours."]}}